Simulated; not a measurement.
{"formula": "BaGaSb", "space_group": "P3m1", "property": "relaxed structure and formation energy", "method": {"name": "r²SCAN+rVV10", "program": "dft", "known_error": "On compounds with a large volume per atom in our tests, it missed measured formation enthalpies by 0.06 eV per atom and volumes by 1.7% on average. Its competing phases and elements may have used one too. Put on one zero, their energies agreed within 0.13 meV per atom in nine of ten, but about one magnetic run in fifty ended in another state."}, "notes": ["A learned potential took the relaxation's first steps, and DFT finished it. No distortion of lower symmetry was looked for, except any that an order of spins or orbitals brings, so the crystal may be unstable against one.", "The values with spin–orbit coupling rest on a further run, with no atom moved. All the others leave it out.", "The hull is built from a list of measured and predicted phases of these elements, in the same method. Most of those were relaxed by a learned potential and then loosely by DFT, which in a few left the potential's cell as it was.", "The formation energy is relative to bcc Ba, α-Ga and rhombohedral Sb.", "Our list of phases has no other structure of this formula, so none was compared."], "caution": "Some of these results are doubtful; see the notes after them.", "values": {"formation_energy_eV_per_atom": -0.843, "energy_above_hull_meV_per_atom": 60, "cohesive_energy_eV_per_atom": 3.53, "band_gap_eV": 0.28, "gap_is_direct": false, "least_direct_gap_eV": 0.75, "density_g_per_cm3": 5.73, "volume_Å3_per_atom": 31.78, "magnetic_order": "none", "formation_energy_with_spin_orbit_eV_per_atom": -0.843, "band_gap_with_spin_orbit_eV": 0.21, "least_direct_gap_with_spin_orbit_eV": 0.66, "dimensions_of_bonding": 3, "is_polar": true, "nearest_neighbours_Å": {"Ga–Sb": 2.83, "Ba–Ga": 3.26}, "neighbours": {"Ba": "3 Ga at 3.26 Å and 3 Sb at 3.52 Å [3 more Sb at 3.96 Å]", "Ga": "3 Sb at 2.83 Å and 3 Ba at 3.26 Å", "Sb": "3 Ga at 2.83 Å and 3 Ba at 3.52 Å [3 more Ba at 3.96 Å]"}, "lowest_mixture_of_other_formulas": [{"formula": "Ba3GaSb3", "space_group": "Pnma", "share_of_atoms": 0.583, "formation_energy_eV_per_atom": -1.123, "structure_is_from": "the Materials Project"}, {"formula": "BaGa4", "space_group": "I4/mmm", "share_of_atoms": 0.208, "formation_energy_eV_per_atom": -0.527, "structure_is_from": "the Materials Project"}, {"formula": "BaGa2Sb2", "space_group": "Pnma", "share_of_atoms": 0.208, "formation_energy_eV_per_atom": -0.664, "structure_is_from": "the Materials Project"}], "energy_above_that_mixture_meV_per_atom": 60}, "structure": {"cell": {"a": 4.557, "c": 5.302}, "sites": [["Ba", "1a", 0, 0, 0], ["Ga", "1b", "1/3", "2/3", 0.3628], ["Sb", "1c", "2/3", "1/3", 0.5585]], "relaxed_in": "r²SCAN+rVV10", "before_relaxation": {"source": "a calculated one from the Alexandria database", "space_group": "P3m1", "cell": {"a": 4.652, "c": 5.304}, "sites": [["Ba", "1a", 0, 0, 0], ["Ga", "1b", "1/3", "2/3", 0.3649], ["Sb", "1c", "2/3", "1/3", 0.5619]]}}, "notes_on_the_results": {"notes": ["With a gap as narrow as this crystal's, r²SCAN+rVV10 can put the wrong valley lowest, as it does in Ge.", "No moments survive from a start with parallel spins.", "The band gap is indirect, from a point near k = (0.11, 0.01, 0.35) to Γ. The least direct gap lies at a point near k = (0.1, 0.02, 0.34). Here k is in the reciprocal axes of the conventional cell.", "In r²SCAN+rVV10, a gap as narrow as this crystal's is often half the real one, or less."]}, "run_times": {"relaxation_and_ground_state": ["The learned potential PET-MAD, first guess at the structure, which DFT may not use (3 atoms): 10 s on 4 vCPUs (AMD EPYC).", "r²SCAN+rVV10 single point, 5 runs (3 atoms): from 6 s (144 k-points, light settings) to 10 s (5×5×5 k-mesh, spin-polarised) on 4 vCPUs (AMD EPYC), summing to 39 s.", "r²SCAN+rVV10 relaxation (3 atoms, 243 k-points, 5 steps): 11 s on 4 vCPUs (AMD EPYC).", "r²SCAN+rVV10 single point with band energies, 6 runs (3 atoms, 288 k-points): from 8 s (bands at 25 k-points) to 14 s (bands at 132 k-points) on 4 vCPUs (AMD EPYC), summing to 61 s.", "r²SCAN+rVV10+SOC single point with band energies (3 atoms, 144 k-points, bands at 12 k-points): 15 s on 4 vCPUs (AMD EPYC).", "Together these used 9.1 vCPU-minutes."]}}